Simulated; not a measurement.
{"formula": "TaPd3Au", "space_group": "C2/m", "property": "Bader charges", "method": {"name": "r²SCAN, with Bader's analysis of the density", "program": "our DFT code", "known_error": "In our tests on over 100 crystals, our DFT code's and VASP's mean charges of an element differed by 0.01 e in the median, and by about 0.3 e at most, in perchlorates, where our DFT code's match a calculation with all the electrons."}, "notes": ["Sites are numbered by element in the order of the structure's list, and are given only where an element's atoms differ by 0.05 e or more.", "A Bader charge is not an oxidation state: in a salt it's usually smaller, and in an alloy it also counts how the atoms share the space.", "Our own script averages the atoms' charges, and gives any maximum of the density on a bond between two like atoms of a non-metal or metalloid to those atoms.", "Electrons between the atoms, as in an electride, count as an atom's unless the density has a maximum there.", "The values leave out spin–orbit coupling."], "structure": {"cell": {"a": 13.611, "b": 4.628, "c": 5.506, "beta": 112.5}, "sites": [["Ta", "4i", 0.1852, 0, 0.1723], ["Pd", "4i", 0.0013, 0, 0.7547], ["Pd", "4i", 0.1928, 0, 0.6867], ["Pd", "4i", 0.3784, 0, 0.124], ["Au", "4i", 0.3861, 0, 0.6269]], "relaxed_in": "r²SCAN", "starting_structure": "a calculated one from the Alexandria database"}, "values": {"mean_charges_e": {"Ta": 1.65, "Pd": -0.38, "Au": -0.51}, "charges_of_unlike_sites_e": {"Pd1": -0.29, "Pd2": -0.49, "Pd3": -0.36}, "mean_basin_volumes_Å3": {"Ta": 12.8, "Pd": 16.1, "Au": 19.0}}, "ground_state": {"method": "r²SCAN", "program": "our DFT code", "energy_above_hull_meV_per_atom": 80, "magnetic_order": "none"}, "run_times": {"this_property": ["Our DFT code, r²SCAN single point with Bader charges (10 atoms, 576 k-points): 11 s on 16 vCPUs (AMD EPYC)."]}}